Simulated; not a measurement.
{"formula": "VCoSi", "space_group": "Pnma", "property": "band gap and magnetic moments under pressure", "method": {"name": "r²SCAN, from cells of slightly less and more volume with the shape and atoms relaxed, at 0 K", "program": "dft", "known_error": "In our tests of r²SCAN on nine mostly stiff crystals without moments, the gap's dE/d ln V was on average 1.0 eV from the measured one and its dE/dP 7 meV per GPa, though a soft crystal's error per GPa can be many times that, and those tests say nothing of a magnet's slopes."}, "notes": ["The remaining notes are on the crystal's structure and ground state.", "r²SCAN can choose the wrong magnetic order, or give one to a crystal that really has none."], "caution": "Some of these results are doubtful; see the notes after them.", "values": {"gap_slope_with_pressure_meV_per_GPa": -12.8, "gap_slope_with_log_volume_eV": 2.44, "least_direct_gap_slope_with_log_volume_eV": 0.27, "log_moment_slope_with_log_volume": 5.06, "hydrostatic_bulk_modulus_GPa": 191}, "structure": {"cell": {"a": 5.911, "b": 3.584, "c": 6.75}, "sites": [["V", "4c", 0.022, 0.25, 0.184], ["Co", "4c", 0.143, 0.25, 0.5623], ["Si", "4c", 0.2673, 0.25, 0.8811]], "relaxed_in": "r²SCAN", "starting_structure": "a measured one from the Crystallography Open Database"}, "ground_state": {"method": "r²SCAN", "program": "dft", "energy_above_hull_meV_per_atom": 0, "band_gap_eV": 0.12, "magnetic_order": "antiferromagnetic"}, "notes_on_the_results": {"notes": ["With 1% less and more volume (steps of 0.01 in ln V), and the shape and atoms relaxed, in the same magnetic order, the pressure changes by +1.96 and −1.87 GPa, which is a bulk modulus of 191 GPa. Each 1% of volume changes a by 0.30%, b by 0.45% and c by 0.24%.", "The r²SCAN gap changes by −25 meV when squeezed and by +24 meV when stretched, so dE/d ln V is 2.44 eV and dE/dP is −12.8 meV per GPa.", "The least direct gap changes by −2 meV when squeezed and by +3 meV when stretched, so its dE/d ln V is 0.27 eV and its dE/dP is −1.4 meV per GPa.", "The integral of the spin density's size, which is 0.51 μB per atom, changes by −5.11% when squeezed and by +5.00% when stretched, so d ln m/d ln V is 5.06.", "A slope of under 1 eV in the volume is within the method's error, so even its sign is unsure.", "The remaining notes are on the crystal's structure and ground state.", "Calculated moments can open a gap as narrow as this crystal's in one that is really a metal, as r²SCAN's do in TaSe₂, though a real gap may also be wider."]}, "run_times": {"this_property": ["r²SCAN relaxation in a fixed cell, 6 runs (12 atoms, 280 k-points, spin-polarised): from 15 s (1 step) to 45 s (4 steps) on 16 vCPUs (AMD EPYC), summing to 3.2 min.", "r²SCAN single point with band energies, 3 runs (12 atoms, 280 k-points, spin-polarised): from 26 s (bands at 173 k-points) to 32 s (bands at 177 k-points) on 16 vCPUs (AMD EPYC), summing to 86 s.", "Together these used 75 vCPU-minutes."]}}